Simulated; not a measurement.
{"formula": "Co3Al", "space_group": "Fm-3m", "property": "plasma frequency and Fermi velocity", "method": {"name": "r²SCAN", "program": "The DFT code and BoltzTraP2 26.3.1", "known_error": "In our tests on 28 metals, its plasma frequencies missed the measured ones by 13% in the median and were mostly too high, most of all in the magnets Fe and FeSn, at 1.7 and 2.6 times the measured."}, "notes": ["BoltzTraP2 interpolated the bands from 405 irreducible k-points. The sums over the Fermi surface are at 300 K, without spin–orbit coupling. The plasma frequency is Drude's, unscreened. All electrons are taken to have one mean free path λ, which isn't calculated. Correlations that make electrons heavier are left out.", "These are the figures of the magnetic order that is given, and can change much with that order.", "The remaining notes are on the crystal's structure and ground state.", "r²SCAN puts the magnetic metals Cr, Fe and Co too low in energy beside many of their compounds, so one that has been made can seem unstable, most of all where that element is among its competing phases.", "r²SCAN can give a metal moments that are too large, or that the real one lacks, and can choose the wrong order."], "caution": "The crystal's structure or ground state is in some doubt; see the notes after the results.", "structure": {"cell": {"a": 5.656}, "sites": [["Co", "4a", 0, 0, 0], ["Co", "8c", 0.25, 0.25, 0.25], ["Al", "4b", 0.5, 0.5, 0.5]], "relaxed_in": "r²SCAN", "starting_structure": "a calculated one from the Open Quantum Materials Database"}, "values": {"plasma_frequency_eV": 6.82, "rms_fermi_velocity_1e5_m_per_s": 5.61, "resistivity_times_mean_free_path_1e-16_ohm_m2": 8.64, "spin_polarisation_of_current_percent": 85}, "ground_state": {"method": "r²SCAN", "program": "dft", "energy_above_hull_meV_per_atom": 43, "magnetic_order": "ferromagnetic"}, "notes_on_the_results": {"notes": ["The mean plasma frequency is 6.56 eV for the majority spin and 1.86 eV for the minority spin, which add in squares. In these sums the two spins have 0.15 and 0.49 states per eV and atom, with root-mean-square velocities of 11.1 and 1.75 × 10⁵ m/s. With one relaxation time, the current's spin polarisation is 85%, in favour of the majority spin.", "The remaining notes are on the crystal's structure and ground state.", "The crystal's relaxation began in space group I4/mmm with 4 atoms in the primitive cell, and ended within 0.03 Å of the higher symmetry of space group Fm-3m.", "Learned potentials relaxed some other structures of this formula and put them higher, and DFT didn't calculate them, so one may still be lower."]}, "run_times": {"this_property": ["r²SCAN single point with band energies, 3 runs (4 atoms, 17×17×17 k-mesh, spin-polarised): from 13 s (bands at 320 k-points) to 16 s (bands at 405 k-points) on 16 vCPUs (AMD EPYC), summing to 44 s.", "BoltzTraP2, band interpolation and Boltzmann transport, 2 runs (4 atoms, 11 bands): 22 s (405 irreducible k-points) and 24 s (163 irreducible k-points) on 4 vCPUs (AMD EPYC).", "Together these used 15 vCPU-minutes."]}}